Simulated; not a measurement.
{"formula": "Cu2CoSnS4", "space_group": "I-42m", "property": "an insulator's band gap by Slater's half-occupation idea, a semilocal stand-in for GW", "method": {"name": "the DFT-1/2 method, starting from the crystal as relaxed in r²SCAN", "program": "VASP 6.6.1; Quantum ESPRESSO 7.5 for the free atoms' tabulated potentials", "run_in": "PBEsol-1/2", "in_general": "Ferreira, Marques and Teles's method (2008) adds to PBEsol the change in an atom's potential on losing half an electron, cut off to give the widest gap. It is self-consistent, without spin–orbit coupling. Quantum ESPRESSO's atomic code gives that change in the potential, and VASP the levels. Our own scripts trim the change, add it to the PAW data, choose the shells and radii, and find the band edges.", "caveats": ["Its base functional and its rule for d shells were kept here partly because the alternatives overshot measured gaps further, and this crystal may have been among those compared."]}, "caution": "Some of these results are doubtful; see the notes after them.", "values": {"band_gap_in_PBEsol-1/2_in_eV": 0.77, "excess_of_the_least_direct_gap_over_the_band_gap_in_PBEsol-1/2_in_eV": 0.01}, "structure": {"cell": {"a": 5.382, "c": 10.712}, "sites": [["Cu", "4d", 0, 0.5, 0.25], ["Co", "2a", 0, 0, 0], ["Sn", "2b", 0, 0, 0.5], ["S", "8i", 0.2369, 0.2369, 0.1315]], "relaxed_in": "r²SCAN", "starting_structure": "a measured one from the Crystallography Open Database"}, "notes_on_the_results": {"notes": ["Band gap in PBEsol-1/2, by VASP, on the structure and in the magnetic order that r²SCAN gave: 0.77 eV, indirect. The least direct gap is 0.78 eV. That is in the zone of the magnetic cell, which is twice as large as the crystal's primitive cell and folds its bands. It began from free atoms with the ground state's moments, so a shell that has a choice of orbitals may have filled others than the ground state's.", "In plain PBEsol, the valence top's projection on the atoms' orbitals is 42% Co d, 28% Cu d and 25% S p. Half an electron was taken from each of Co 3d, Cu 3d and S 3p.", "The radii were scanned on a coarser k-mesh, where plain PBEsol gives a gap of 0.22 eV. With Co 3d's potential cut off at 0.55, 0.65 and 0.75 Å, the gap is 0.78, 0.79 and 0.78 eV, against 0.75 without it, so 0.64 Å was taken, at the peak of a curve through those. With Cu 3d's potential cut off at 1.98, 2.32 and 2.71 Å, the gap is 0.73, 0.79 and 0.73 eV, against 0.34 without it, so 2.33 Å was taken, at the peak of a curve through those. With S 3p's potential cut off at 1.42, 1.66 and 1.94 Å, the gap is 0.76, 0.79 and 0.76 eV, against 0.48 without it, so 1.66 Å was taken.", "With the correction, the projection is 71% Co d, 16% Cu d and 11% S p at the valence top, and 67% Co d and 13% S p at the conduction bottom. Both edges have much Co d in them. The correction lowers all of a shell's orbitals alike, so the method is unreliable for such a gap.", "The method is poor for magnets. In our tests the gaps of Fe₂O₃, MnO and NiO lay 0.6, 1.6 and 3.3 eV under the measured ones, Cr₂O₃'s wasn't widened, and CoO's and EuO's stayed closed. Both spins have the same correction here, but Doumont, Tran and Blaha (2019) did little better on the first five with one that depends on the spin.", "Band gap in r²SCAN itself, by our DFT code in the ground state: 0.69 eV, indirect.", "Moments within atomic spheres in PBEsol-1/2: Co 2.30 μB (r²SCAN has 2.25)."], "on_the_method": {"caveats": ["The least direct gap is 0.78 eV. That is in the zone of the magnetic cell, which is twice as large as the crystal's primitive cell and folds its bands. It began from free atoms with the ground state's moments, so a shell that has a choice of orbitals may have filled others than the ground state's.", "With the correction, the projection is 71% Co d, 16% Cu d and 11% S p at the valence top, and 67% Co d and 13% S p at the conduction bottom. Both edges have much Co d in them. The correction lowers all of a shell's orbitals alike, so the method is unreliable for such a gap.", "The method is poor for magnets. In our tests the gaps of Fe₂O₃, MnO and NiO lay 0.6, 1.6 and 3.3 eV under the measured ones, Cr₂O₃'s wasn't widened, and CoO's and EuO's stayed closed. Both spins have the same correction here, but Doumont, Tran and Blaha (2019) did little better on the first five with one that depends on the spin."]}}, "run_times": {"this_calculation": ["VASP, PBEsol-1/2 ground state and band-edge search, with the coarser runs that choose the correction (16 atoms, 64 k-points, spin-polarised): 64 min on 16 vCPUs (AMD EPYC)."]}}